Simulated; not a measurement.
{"formula": "C21H14F2OS", "space_group": "P2_1", "property": "Bader charges", "method": {"name": "r²SCAN+rVV10, with Bader's analysis of the density", "program": "our DFT code", "known_error": "In our tests on over 100 crystals, our DFT code's and VASP's mean charges of an element differed by 0.01 e in the median, and by about 0.3 e at most, in perchlorates, where our DFT code's match a calculation with all the electrons."}, "notes": ["Sites are numbered by element in the order of the structure's list, and are given only where an element's atoms differ by 0.05 e or more.", "A Bader charge is not an oxidation state: in a salt it's usually smaller, and in an alloy it also counts how the atoms share the space.", "Our own script averages the atoms' charges, and gives any maximum of the density on a bond between two like atoms of a non-metal or metalloid to those atoms.", "The remaining notes are on the crystal's structure and ground state.", "In a crystal of molecules, the gap in r²SCAN+rVV10 was typically 35 to 45% narrower than by G₀W₀ in our tests."], "structure": {"cell": {"a": 10.772, "b": 7.043, "c": 11.402, "beta": 117.02}, "sites": [["C", "2a", 0.0032, 0, 0.0416], ["C", "2a", 0.0314, 0.1801, 0.2308], ["C", "2a", 0.0332, 0.4904, 0.4841], ["C", "2a", 0.059, 0.6635, 0.3123], ["C", "2a", 0.0572, 0.5869, 0.8861], ["C", "2a", 0.0844, 0.1581, 0.7645], ["C", "2a", 0.1147, 0.5791, 0.4353], ["C", "2a", 0.1101, 0.9892, 0.5926], ["C", "2a", 0.146, 0.0076, 0.083], ["C", "2a", 0.1743, 0.1892, 0.274], ["C", "2a", 0.1712, 0.0734, 0.7177], ["C", "2a", 0.2095, 0.5835, 0.9316], ["C", "2a", 0.2287, 0.1032, 0.1984], ["C", "2a", 0.2632, 0.6025, 0.84], ["C", "2a", 0.302, 0.5644, 0.0652], ["C", "2a", 0.3206, 0.0737, 0.7983], ["C", "2a", 0.4049, 0.6054, 0.8768], ["C", "2a", 0.4322, 0.0597, 0.7709], ["C", "2a", 0.4448, 0.57, 0.1045], ["C", "2a", 0.4821, 0.7333, 0.3969], ["C", "2a", 0.4928, 0.5912, 0.01], ["H", "2a", 0.0116, 0.7509, 0.7117], ["H", "2a", 0.0611, 0.4229, 0.048], ["H", "2a", 0.081, 0.4202, 0.5789], ["H", "2a", 0.1261, 0.7322, 0.2774], ["H", "2a", 0.1301, 0.2222, 0.8612], ["H", "2a", 0.175, 0.9204, 0.5557], ["H", "2a", 0.1931, 0.9411, 0.0273], ["H", "2a", 0.1916, 0.6149, 0.7365], ["H", "2a", 0.2426, 0.2623, 0.3641], ["H", "2a", 0.264, 0.5488, 0.1379], ["H", "2a", 0.3772, 0.7439, 0.3161], ["H", "2a", 0.4442, 0.6193, 0.8052], ["H", "2a", 0.459, 0.3609, 0.599], ["H", "2a", 0.476, 0.7166, 0.4891], ["O", "2a", 0.3653, 0.0924, 0.9317], ["S", "2a", 0.4285, 0.0244, 0.6182], ["F", "2a", 0.2545, 0.5821, 0.511], ["F", "2a", 0.3673, 0.1128, 0.2389]], "relaxed_in": "r²SCAN+rVV10", "starting_structure": "a measured one from the Crystallography Open Database"}, "values": {"mean_charges_e": {"C": 0.07, "H": 0.07, "O": -1.15, "S": 0.11, "F": -0.7}, "charges_of_unlike_sites_e": {"C1": -0.04, "C2": -0.03, "C3": 0.0, "C4": 0.01, "C5": -0.01, "C6": -0.02, "C7": 0.45, "C8": -0.02, "C9": -0.01, "C10": -0.01, "C11": 0.02, "C12": -0.01, "C13": 0.45, "C14": -0.03, "C15": -0.02, "C16": 0.45, "C17": 0.02, "C18": -0.13, "C19": 0.01, "C20": -0.13, "C21": 0.45, "H1": 0.07, "H2": 0.06, "H3": 0.09, "H4": 0.08, "H5": 0.09, "H6": 0.09, "H7": 0.1, "H8": 0.04, "H9": 0.08, "H10": 0.05, "H11": 0.04, "H12": 0.1, "H13": 0.07, "H14": 0.08}, "mean_basin_volumes_Å3": {"C": 10.5, "H": 6.2, "O": 14.6, "S": 26.7, "F": 16.6}}, "ground_state": {"method": "r²SCAN+rVV10", "program": "our DFT code", "energy_above_hull_meV_per_atom": 215, "magnetic_order": "none"}, "notes_on_the_results": {"notes": ["The remaining notes are on the crystal's structure and ground state.", "Its volume ends 5% smaller than in the measured structure from which it began. The calculation leaves out thermal and zero-point expansion."]}, "run_times": {"this_property": ["Our DFT code, r²SCAN+rVV10 single point with Bader charges (78 atoms, 60 k-points): 86 s on 16 vCPUs (Intel Xeon)."]}}